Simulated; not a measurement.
{"formula": "C14H22Cl4N2NiO10", "space_group": "P-1", "property": "band gap", "method": {"name": "HSE06, without phonons or spin–orbit coupling", "program": "dft", "known_error": "In our tests on 44 magnetic insulators of 3d metals, HSE06 missed the measured gap, mostly an edge of absorption, by 0.7 eV on average, and was usually too wide."}, "notes": ["Excitations within a partly filled d shell can absorb light far below this gap.", "Coordinates of k are in the reciprocal axes of the conventional cell.", "The remaining notes are on the crystal's structure and ground state.", "r²SCAN+rVV10 can choose the wrong magnetic order, or give one to a crystal that really has none."], "caution": "The crystal's structure or ground state is in some doubt; see the notes after the results.", "structure": {"cell": {"a": 5.665, "b": 8.355, "c": 11.782, "alpha": 95.61, "beta": 102.07, "gamma": 100.45}, "sites": [["N", "2i", 0.0271, 0.5596, 0.8254], ["H", "2i", 0.0241, 0.6205, 0.3191], ["H", "2i", 0.0793, 0.946, 0.2226], ["H", "2i", 0.1362, 0.2519, 0.2244], ["H", "2i", 0.1083, 0.3787, 0.9276], ["H", "2i", 0.2608, 0.6457, 0.2412], ["H", "2i", 0.2385, 0.4881, 0.3324], ["H", "2i", 0.3099, 0.9059, 0.1731], ["H", "2i", 0.2824, 0.5825, 0.9846], ["H", "2i", 0.3499, 0.4663, 0.8648], ["H", "2i", 0.3392, 0.155, 0.9222], ["H", "2i", 0.4843, 0.1476, 0.048], ["Ni", "1a", 0, 0, 0], ["C", "2i", 0.01, 0.7156, 0.8402], ["C", "2i", 0.1342, 0.5552, 0.2727], ["C", "2i", 0.2029, 0.4934, 0.9061], ["C", "2i", 0.2556, 0.0602, 0.6901], ["C", "2i", 0.3807, 0.0287, 0.5907], ["C", "2i", 0.4199, 0.1458, 0.517], ["C", "2i", 0.4583, 0.8821, 0.5718], ["O", "2i", 0.0273, 0.0164, 0.6673], ["O", "2i", 0.1473, 0.8211, 0.9211], ["O", "2i", 0.139, 0.9206, 0.1499], ["O", "2i", 0.3258, 0.1633, 1.0051], ["O", "2i", 0.3967, 0.1286, 0.7872], ["Cl", "2i", 0.3033, 0.3211, 0.5332], ["Cl", "2i", 0.3983, 0.7342, 0.6609]], "relaxed_in": "r²SCAN+rVV10", "starting_structure": "a measured one from the Crystallography Open Database"}, "values": {"band_gap_eV": 4.93, "gap_type": "direct", "valence_top_at": "zone-boundary point k = (0, 0.5, 0)", "conduction_bottom_at": "zone-boundary point k = (0, 0.5, 0)", "least_direct_gap_eV": 4.93}, "ground_state": {"method": "r²SCAN+rVV10", "program": "dft", "energy_above_hull_meV_per_atom": 217, "band_gap_eV": 3.33, "magnetic_order": "ferromagnetic", "kind_of_order_is_decided_in_this_method": false}, "notes_on_the_results": {"notes": ["Both edges belong to the majority spin.", "The conduction bands are as low at the zone-boundary point k = (0, 0.5, −0.5), to within 0.01 eV.", "The remaining notes are on the crystal's structure and ground state.", "Its volume ends 6% smaller than in the measured structure from which it began. The calculation leaves out thermal and zero-point expansion.", "The magnetic order is undecided, since the lowest states are too close to rank with confidence."]}, "run_times": {"this_property": ["HSE06 single point with band energies (53 atoms, 12 k-points, bands at 5 k-points, spin-polarised): 48 s on 16 vCPUs (AMD EPYC)."]}}